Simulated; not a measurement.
{"formula": "CuPt3O8", "space_group": "R-3m", "property": "lattice thermal conductivity", "of": {"temperature_K": 300}, "method": {"name": "the phonons' Boltzmann equation with three-phonon, four-phonon and isotope scattering but none by electrons or spins, and wave-like tunnelling between branches, on forces from r²SCAN+rVV10", "program": "The DFT code, phono3py 4.13 and FourPhonon 1.3, with our own scripts for the force constants", "known_error": "In our test of r²SCAN+rVV10 near 300 K on 14 crystals of layers or chains, and none of molecules, it was typically a factor of 1.4 from the measured value, and mostly too high. None of those was a metal or a magnet, or held hydrogen."}, "notes": ["The conductivity is a mean over directions, for the perfect lattice as it is at 0 K, whether or not that survives to this temperature.", "The force constants were fitted to the forces in 46 randomly displaced supercells, without the long-range forces of Born charges, which need a gap.", "Across weak bonds the value is the least sure: in three layered crystals, other random supercells moved it by 11 to 24%, and the ratio of the best direction to the worst by up to 37%.", "The forces are those of the antiferromagnetic state that was calculated, at 0 K. Heat that the spins carry is left out, and so is their scattering of phonons. That scattering would lower the lattice's part, above all where the spins are disordered.", "The strongest bonds set the cubic forces' share, which says little of a loosely held atom.", "The carriers' medians are weighted by the heat that each mode carries, and that of the free path needn't be the product of the other two. These medians follow whichever modes still carry the heat, so more scattering can raise them.", "The carriers' speed along a direction is only its part that way, and the figures that name no direction are of the mean.", "Branches are counted from the lowest at each wavevector.", "The phonons' mesh has 729 wavevectors, and a listed mode's share of the heat is that of all its equivalent wavevectors together. The modes nearest Γ also stand for the longer waves that the mesh misses, so their shares, and those of the lowest frequencies, depend on the mesh.", "Tunnelling between branches is in the conductivity, and is left out of the shares of the heat and of the medians.", "The grains' walls are taken to scatter every phonon. The values by axis within one grain include tunnelling.", "The crystal is taken as perfectly ordered, and any mixing of its elements on one kind of site, as in a solid solution, would usually lower the conductivity, and greatly if their masses differ widely.", "An element's sites are numbered in the order in which the structure lists them.", "The heat capacity and the diffusivity too are the vibrations' alone.", "The supercells' electrons are smeared by 0.2 eV, which weakens any anomaly that comes from the Fermi surface.", "Wavevectors q are in the reciprocal axes of the conventional cell.", "The values leave out spin–orbit coupling.", "The remaining notes are on the crystal's structure and ground state.", "r²SCAN binds monovalent Cu in oxides too weakly against divalent Cu and the metal, by about 0.1 eV for each Cu atom in our test against measurement. So it makes Cu₂O unstable against CuO and Cu, though the real one is stable.", "The ground state's two gaps alone don't show whether spin–orbit coupling has inverted the bands.", "Without a U, r²SCAN+rVV10 can turn an insulating oxide or halide with moments into a metal.", "r²SCAN+rVV10 can give a metal moments that are too large, or that the real one lacks, and can choose the wrong order."], "values": {"conductivity_W_per_m_K": 42, "conductivity_by_axis_W_per_m_K": {"a": 60, "b": 60, "c": 4.5}, "isotopically_pure_conductivity_W_per_m_K": 42, "conductivity_in_100_nm_grains_W_per_m_K": 19, "conductivity_by_axis_within_one_100_nm_grain_W_per_m_K": {"a": 28, "b": 28, "c": 1.9}, "frequency_below_which_heat_is_carried_in_100_nm_grains_cm-1": {"50%": 95, "90%": 239}, "percent_of_heat_by_the_lowest_three_branches_in_100_nm_grains": 60, "lattice_thermal_diffusivity_mm2_per_s": 16, "isochoric_heat_capacity_MJ_per_m3_K": 2.6, "heat_carriers": {"median_free_path_nm": 110, "median_speed_km_per_s": 3.0, "median_lifetime_ps": 32, "percent_of_heat_capacity_that_carries_half_the_heat": 3.0}, "heat_carriers_along_the_best_direction": {"median_speed_km_per_s": 2.7, "median_lifetime_ps": 31, "percent_of_heat_capacity_that_carries_half_the_heat": 1.7}, "heat_carriers_along_the_worst_direction": {"median_speed_km_per_s": 1.2, "median_lifetime_ps": 61, "percent_of_heat_capacity_that_carries_half_the_heat": 0.34}, "frequency_below_which_heat_is_carried_cm-1": {"50%": 71, "90%": 173}, "percent_of_heat_by_frequency_cm-1": {"0 to 25": 5, "25 to 50": 29, "50 to 75": 21, "75 to 100": 14, "100 to 125": 15, "125 to 150": 4, "150 to 175": 2, "175 to 200": 3, "200 to 225": 2, "225 to 250": 1, "over 250": 4}, "percent_of_heat_by_branch": {"1": 19, "2": 24, "3": 33, "4": 9, "5": 2, "6": 0, "7 to 36": 13}, "modes_that_carry_the_most_heat": [{"branch": 3, "at": "q = (1/9, 0, 1/3)", "equivalent_wavevectors": 6, "frequency_cm-1": 43, "speed_km_per_s": 5.5, "lifetime_ps": 120, "percent_of_heat": 3.8}, {"branch": 3, "at": "q = (1/9, 0, 0)", "equivalent_wavevectors": 6, "frequency_cm-1": 41, "speed_km_per_s": 5.8, "lifetime_ps": 120, "percent_of_heat": 3.7}, {"branch": 3, "at": "q = (0, 1/9, 1/3)", "equivalent_wavevectors": 6, "frequency_cm-1": 42, "speed_km_per_s": 5.5, "lifetime_ps": 110, "percent_of_heat": 3.4}, {"branch": 2, "at": "q = (1/9, 0, 0)", "equivalent_wavevectors": 6, "frequency_cm-1": 24, "speed_km_per_s": 3.4, "lifetime_ps": 160, "percent_of_heat": 1.8}, {"branch": 3, "at": "q = (1/9, 1/9, 1/3)", "equivalent_wavevectors": 12, "frequency_cm-1": 71, "speed_km_per_s": 5.6, "lifetime_ps": 34, "percent_of_heat": 1.7}, {"branch": 2, "at": "q = (0, 1/9, 1/3)", "equivalent_wavevectors": 6, "frequency_cm-1": 27, "speed_km_per_s": 3.2, "lifetime_ps": 140, "percent_of_heat": 1.5}, {"branch": 2, "at": "q = (1/9, 1/9, 1/3)", "equivalent_wavevectors": 12, "frequency_cm-1": 43, "speed_km_per_s": 3.5, "lifetime_ps": 74, "percent_of_heat": 1.4}, {"branch": 2, "at": "q = (1/9, 0, 1/3)", "equivalent_wavevectors": 6, "frequency_cm-1": 26, "speed_km_per_s": 3.1, "lifetime_ps": 110, "percent_of_heat": 1.2}], "heat_capacity_weighted_anharmonic_linewidth_percent_of_frequency": 0.6, "cubic_forces_at_classical_thermal_displacements_percent_of_harmonic": 12, "four_phonon_percent_of_heat_carrying_phonons_scattering": 4, "tunnelling_percent_of_conductivity": 1}, "structure": {"cell": {"a": 6.148, "c": 12.673}, "sites": [["Cu", "3a", 0, 0, 0], ["Pt", "9e", 0.5, 0, 0], ["O", "6c", 0, 0, 0.257], ["O", "18h", 0.1643, 0.8357, 0.5932]], "relaxed_in": "r²SCAN+rVV10", "starting_structure": "a calculated one from the Alexandria database"}, "ground_state": {"method": "r²SCAN+rVV10", "program": "dft", "energy_above_hull_meV_per_atom": 113, "magnetic_order": "antiferromagnetic"}, "notes_on_the_results": {"notes": ["In r²SCAN+rVV10 the crystal has no gap, or one of under 0.1 eV. Heat that electrons carry, which is most of a good metal's, is left out, and so is their scattering of phonons. In our test, InAs, InSb and black phosphorus, whose calculated gaps are under 0.1 eV, came within 13% of their measured conductivities. Cu, TiC and θ-TaN came within 15% of the lattice's part in published calculations that have that scattering, but W was 4 times as high. Al was about 2 to 3.5 times as high as published even without it. TiN, HfN, TaC and NbC, which were checked for their high values, were 4 to 9 times as high as published lattice parts.", "The conductivity would be 6% higher without four-phonon scattering, and 12% lower in the relaxation-time approximation.", "Our own correction for the longest sound waves, which phono3py's mesh samples poorly, gives 7% of the conductivity.", "By the fitted force constants, the lowest optical mode at Γ is 136 cm⁻¹, moving the atoms mostly along c, with 91% of its kinetic energy on Pt; and the lowest mode of the waves that double the cell, at q = (0, 0, 3/2), is 32 cm⁻¹, moving the atoms mostly perpendicular to c, with 76% of its kinetic energy on Pt and 16% on O (12% on O2). Under 40 cm⁻¹ the fit can be off by tens of cm⁻¹, and can hide a weak instability. A mode can be low because its atoms are heavy, so these shares needn't show which atom is held most loosely.", "A separate calculation of its harmonic spectrum, by frozen waves, found no imaginary mode at its own wavevectors."]}, "run_times": {"this_property": ["Drawing of randomly displaced supercells: 2 s on 4 vCPUs (AMD EPYC).", "r²SCAN+rVV10 single point, 50 runs (spin-polarised): from 61 s (72 atoms, 24 k-points) to 7.7 min (120 atoms, 48 k-points) on 16 vCPUs (AMD EPYC), summing to 1.8 h.", "phono3py and FourPhonon, phonon Boltzmann transport with three-phonon scattering and randomly sampled four-phonon processes, after a fit of force constants to given forces (12 atoms, 729 three-phonon q-points): 3.4 min on 16 vCPUs (AMD EPYC).", "Together these used 29 vCPU-hours."]}}